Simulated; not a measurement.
{"formula": "BaPt6Sb4", "space_group": "I-42m", "property": "relaxed structure and formation energy", "method": {"name": "r²SCAN", "program": "our DFT code", "known_error": "On compounds other than oxides and halides in our tests, it missed measured formation enthalpies by 0.06 eV per atom and volumes by 1.6% on average. Its competing phases and elements may have used any of our builds. Put on one zero, their energies agreed within 0.13 meV per atom in nine of ten, but about one magnetic run in fifty ended in another state."}, "notes": ["A learned potential took the relaxation's first steps, and DFT finished it. No distortion of lower symmetry was looked for, except any that an order of spins or orbitals brings, so the crystal may be unstable against one.", "The values with spin–orbit coupling rest on a further run, with no atom moved. All the others leave it out. In our tests on six compounds, our DFT code and VASP differed by 0.01 eV per atom on average in the coupling's effect on the formation energy.", "The hull is built from a list of measured and predicted phases of these elements, in the same method. Most of those were relaxed by a learned potential and then loosely by DFT, which in a few left the potential's cell as it was.", "In our tests the cohesive energies of 22 transition metals missed by 0.4 eV per atom on average, and a compound carries its elements' errors in proportion.", "The states at the Fermi level are averaged over about 0.1 eV.", "A label such as Pt1 counts that element's sites, in the structure's order.", "The formation energy is relative to bcc Ba, fcc Pt and rhombohedral Sb.", "Our list of phases has no other structure of this formula, so none was compared."], "values": {"formation_energy_eV_per_atom": -0.5, "energy_above_hull_meV_per_atom": 106, "cohesive_energy_eV_per_atom": 4.71, "band_gap_eV": 0.0, "states_at_fermi_level_per_eV_per_atom": 0.41, "unenhanced_sommerfeld_coefficient_mJ_per_K2_per_mol_of_atoms": 0.96, "density_g_per_cm3": 12.34, "volume_Å3_per_atom": 21.96, "magnetic_order": "none", "formation_energy_with_spin_orbit_eV_per_atom": -0.456, "band_gap_with_spin_orbit_eV": 0.0, "states_at_fermi_level_with_spin_orbit_per_eV_per_atom": 0.42, "dimensions_of_bonding": 3, "is_polar": false, "nearest_neighbours_Å": {"Pt–Sb": 2.58, "Pt–Pt": 2.86, "Ba–Sb": 3.31}, "neighbours": {"Ba": "8 Sb (4 at 3.31 and 4 at 3.93 Å) and 8 Pt (4 at 3.51 and 4 at 3.53 Å)", "Pt1": "4 Pt at 2.86 Å, 4 Sb at 2.96 Å and 2 Ba at 3.51 Å", "Pt2": "4 Sb (1 at 2.58, 2 at 2.64 and 1 at 2.72 Å), 2 Pt at 2.86 Å and 1 Ba at 3.53 Å [3 more Pt at 3.21 to 3.23 Å]", "Sb": "6 Pt at 2.58 to 2.96 Å and 2 Ba at 3.31 and 3.93 Å"}, "shortest_distances_of_other_pairs_Å": {"Sb–Sb": 3.99}, "lowest_mixture_of_other_formulas": [{"formula": "BaPt4Sb6", "space_group": "C2/c", "share_of_atoms": 0.5, "formation_energy_eV_per_atom": -0.727, "structure_is_by_analogy": true}, {"formula": "BaPt5", "space_group": "P6/mmm", "share_of_atoms": 0.273, "formation_energy_eV_per_atom": -0.566, "structure_is_from": "the Materials Project"}, {"formula": "Pt3Sb2", "space_group": "R32", "share_of_atoms": 0.227, "formation_energy_eV_per_atom": -0.387, "structure_is_from": "our own calculations"}], "energy_above_that_mixture_meV_per_atom": 106}, "structure": {"cell": {"a": 7.017, "c": 9.811}, "sites": [["Ba", "2a", 0, 0, 0], ["Pt", "4c", 0, 0.5, 0], ["Pt", "8i", 0.1627, 0.1627, 0.3849], ["Sb", "8i", 0.2059, 0.2059, 0.6583]], "relaxed_in": "r²SCAN", "before_relaxation": {"source": "a calculated one from the Alexandria database", "space_group": "I-42m", "cell": {"a": 7.062, "c": 9.918}, "sites": [["Ba", "2a", 0, 0, 0], ["Pt", "4c", 0, 0.5, 0], ["Pt", "8i", 0.1625, 0.1625, 0.3851], ["Sb", "8i", 0.2067, 0.2067, 0.6586]]}}, "notes_on_the_results": {"notes": ["No lower state came from starting with parallel spins."]}, "run_times": {"relaxation_and_ground_state": ["The learned potential PET-MAD, first guess at the structure, which DFT may not use (11 atoms): 12 s on 4 vCPUs (AMD EPYC).", "Our DFT code, r²SCAN single point, 5 runs (11 atoms): from 16 s (5×5×5 k-mesh, light settings) to 46 s (7×7×7 k-mesh) on 4 vCPUs (Intel Xeon), summing to 2.6 min.", "Our DFT code, r²SCAN relaxation (11 atoms, 192 k-points, 6 steps): 16 s on 16 vCPUs (Intel Xeon).", "Our DFT code, r²SCAN single point with band energies (11 atoms, 192 k-points, bands at 106 k-points): 15 s on 16 vCPUs (Intel Xeon).", "Our DFT code, r²SCAN single point with density of states (11 atoms, 75 k-points, 600-point k-mesh for the density of states): 49 s on 4 vCPUs (Intel Xeon).", "Our DFT code, r²SCAN+SOC single point with density of states (11 atoms, 75 k-points, 600-point k-mesh for the density of states): 45 s on 16 vCPUs (Intel Xeon).", "Together these used 35 vCPU-minutes."]}}